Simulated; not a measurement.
{"formula": "ScAg4", "space_group": "I4/m", "property": "vacancy", "of": {"defect": "Ag vacancy", "charge": 0}, "method": {"name": "r²SCAN supercell, relaxed in a fixed cell", "program": "dft", "known_error": "In 25 pure metals the vacancy's energy was 0.3 eV from the measured one on average and up to 1.1 eV off; no alloy or metallic compound was checked, and of magnetic compounds only two oxides, whose O vacancies were 0.3 and 0.9 eV too high."}, "notes": ["It is in a supercell of 60 atoms that repeats every 9.3 Å.", "In the compound the chemical potential of Ag is at most its element's, and wherever it is lower, the vacancy costs less by as much."], "values": {"formation_energy_with_its_atom_put_in_its_element_eV": 1.23, "the_same_with_no_atom_moved_eV": 1.3, "element_as": "fcc Ag (space group Fm-3m)", "change_of_net_moment_muB": 0.0}, "structure": {"cell": {"a": 6.604, "c": 4.069}, "sites": [["Sc", "2a", 0, 0, 0], ["Ag", "8h", 0.1997, 0.4003, 0]], "relaxed_in": "r²SCAN", "starting_structure": "a measured one from the Crystallography Open Database"}, "ground_state": {"method": "r²SCAN", "program": "dft", "energy_above_hull_meV_per_atom": 0, "magnetic_order": "none"}, "notes_on_the_results": {"notes": ["Relaxing moves the nearest atoms: 9 Ag by 0.02 Å inwards on average; 3 Sc by 0.09 Å inwards.", "A learned potential (PET-OMat) gave DFT its first guess, and found no other low minimum by pushing the atoms around this vacancy."]}, "run_times": {"this_property": ["The learned potential PET-OMat, relaxations of a supercell with a vacancy (59 atoms, 1 defect position): 28 s on 16 vCPUs (AMD EPYC).", "r²SCAN relaxation in a fixed cell, 2 runs (3×3×3 k-mesh): 79 s (59 atoms, 3 steps) and 83 s (60 atoms, 4 steps) on 16 vCPUs (AMD EPYC).", "r²SCAN single point, 5 runs: from 27 s (5 atoms, 1,728 k-points) to 3.7 min (59 atoms, 144 k-points) on 16 vCPUs (AMD EPYC), summing to 9.2 min.", "r²SCAN single point (5 atoms, 324 k-points): 8 s on 4 vCPUs (AMD EPYC).", "Together these used 3.3 vCPU-hours.", "Its runs, timed or not, include those on the perfect crystal, but not any shared ones behind its element's energy."]}}